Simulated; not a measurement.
{"title": "Later ligand exchange, on hydroxylated hexagonal La₂O₃(0001), with 10.0 OH per nm²: first AlEt₃ monomer binds at O–H and loses Et as C₂H₆; and in this step the grafted group loses Et as C₂H₆ to another O–H", "sort": "later ligand exchange", "process": "Steps of this sort occur in a precursor's half-cycle of atomic layer deposition. These molecules and this surface are one of many combinations that were calculated for comparison, and need not be a working process.", "equation": "O–H* + O–AlEt₂* → (O)₂AlEt* + C₂H₆", "notation": "A star marks what is bound to the surface. The atoms before a grafted atom count the surface's hydrogens that its ligands have taken, and it may be bonded to more. Et is ethyl.", "surface": "hydroxylated hexagonal La₂O₃(0001), with 10.0 OH per nm², carrying the product of O–H* + AlEt₃ → O–AlEt₂* + C₂H₆. Its Al atom is bonded to one O and one OH of the face's own", "molecules": ["AlEt₃, triethylaluminium", "C₂H₆, ethane"], "series": [{"series": "on several surfaces: first AlEt₃ monomer binds at X–H and loses Et as C₂H₆; and in this step the grafted group loses Et as C₂H₆ to another X–H", "what_changes": "the surface", "here": "hydroxylated hexagonal La₂O₃(0001), with 10.0 OH per nm²"}, {"series": "on hydroxylated hexagonal La₂O₃(0001), with 10.0 OH per nm²: first AlL₃ binds at O–H and loses L as HL; and in this step the grafted group loses L as HL to another O–H", "what_changes": "the ligand L", "here": "Et"}, {"series": "on hydroxylated hexagonal La₂O₃(0001), with 10.0 OH per nm²: AlEt₃ monomer loses one Et after another, the first as it arrives from the gas", "what_changes": "the number of ligands already lost", "here": 1}], "method": {"slab": "The slab was cut from the bulk crystal, with 2 layers of five planes, of which the lowest is held. Water was split on it, at places that were sought with the learned potential PET-MAD and ranked in r²SCAN+rVV10. Its top layer is an oxyhydroxide, with one OH in twelve buried. Its back is bare and relaxed. The cell has r²SCAN+rVV10's own lattice constants. The ending has many forms. This is the lowest that a search found in this cell, and an adsorbate may bring about a lower one. For this record DFT relaxed all but the 45 held atoms of the slab's 122 (AlLa₃₆C₄H₂₁O₆₀), in a periodic cell of 11.79 by 11.79 Å at 120° (1.20 nm²) that is 27.5 Å high.", "dft": "Plane-wave PAW DFT in our DFT code, with a cutoff of 540 eV (around which the plane waves fade out), the Γ point alone, Gaussian smearing of 0.01 eV and a dipole correction. Each gas is one molecule in a box, at the same cutoff. Structures were converged on r²SCAN+rVV10's own forces, to 0.03 eV/Å unless a doubt says otherwise, by our optimiser, in which a learned potential only chooses the next point. Each energy is then a single point with a search for lower electronic states, magnetic ones included. The values in HSE06-D3(BJ), rev-vdW-DF2, RPBE and ωB97M-V are such single points on r²SCAN+rVV10's structures, and not those methods' own minima or saddles. RPBE has no dispersion term, so can put a state that dispersion binds, as it does a large adsorbed molecule, far too high.", "search": "Paths were searched with the potential PET-MAD (PET-MAD-S 1.6, learned from r²SCAN without spin), with D3(BJ) added. From 18 choices of reacting atoms it relaxed 199 poses with the bonds half made, tried to climb from 32 of them to saddles, and drove the bonds from 20 other starts, and found 38 paths, repeats included. The choices were of these sorts: at an OH bonded to one Al and two La, with that group's own hydrogen; at an OH bonded to three La, with that group's own hydrogen; at an OH bonded to two La, with that group's own hydrogen; at an OH bonded to one Al and two La, with the proton of a neighbour, an OH bonded to two La; at an OH bonded to three La, with the proton of a neighbour, an OH bonded to three La; at an OH bonded to one Al and two La, with the proton of a neighbour, an OH bonded to three La. A second learned potential made 186 further searches for saddles. 9 of the lowest paths were then tried in DFT. The record gives one that runs downhill from the gas if there is one, and otherwise the lowest, preferring those without side reactions. Each saddle has a negative curvature in DFT, and was followed down on both sides. A lower path, or another reaction altogether, may exist.", "zero_point_terms": "They are harmonic, from the vibrations of 20 atoms at and around the reacting bonds, with all the others held. Each is for r²SCAN+rVV10's own states, and needn't suit a method whose value is between others."}, "known_errors": ["This sort of step missed our check against measurements. Against 4 measured apparent activation energies, of silanes with silica's OH and of water with Al–CH₃, with zero-point terms added, r²SCAN+rVV10 was off by 0.27 eV on average (31% of their mean size), and too low in 2. On the same structures the error was 0.26 eV (30%) in HSE06-D3(BJ), 0.28 eV (33%) in rev-vdW-DF2, 0.48 eV (56%) in RPBE. Of 5 differences over 0.3 eV between those cases, r²SCAN+rVV10 had the right sign in 3, and was off by 0.45 eV (55%) on average. One reference was measured in supercritical CO₂, and one is our slope through two measured rates. No barrier of a metal precursor, or on a nitride, was checked. As a rough test of energies, one molecule's ligand exchanges in r²SCAN+rVV10 released this share of a whole cycle's measured heat, which includes the film's condensation: 72% for Al₂O₃.", "In 97 random steps of this kind, searched with one potential, a second search with twice the tries found a path more than 0.1 eV lower, or one with no barrier, in 16, where barriers averaged 0.9 eV. Three slower ones hadn't ended, and neither search can find a mechanism that wasn't among its routes.", "On our structures, mostly of non-metals, VASP's single points repeated 133 of r²SCAN+rVV10's barriers to 0.008 eV on average (1% of their mean size), and 159 reaction energies to 0.012 eV (1%). A finer k-mesh moved such values by under 0.01 eV on average (under 1%), and by 0.17 eV at most.", "Energies are electronic ones, extrapolated to no smearing, with no zero-point, thermal or entropy terms and no spin–orbit coupling. They hold for this slab and coverage, and the slab's size wasn't varied for this case."], "doubts": ["Some of these results are doubtful; see the notes after them."], "reacting_bonds": {"site_and_mechanism": "at an OH bonded to three La, with that group's own hydrogen", "bonds_to_form": ["H103–C110", "Al108–O100"], "bonds_to_break": ["O100–H103", "Al108–C110"]}, "outcome": "Two saddles were found on the path.", "values": [{"quantity": "barrier", "definition": "The energy of saddle 2 less that of the surface before the step. It's the path's largest rise from a minimum to a later saddle. The path itself starts 0.04 eV above the latter, and no barrier between those two was calculated.", "eV": {"r²SCAN+rVV10": 1.09, "HSE06-D3(BJ)": 1.1, "rev-vdW-DF2": 1.04, "RPBE": 0.85, "ωB97M-V": 1.28}, "agreement": "The slab's 4 methods with dispersion span 0.24 eV, or 22% of r²SCAN+rVV10's value.", "zero_point_term_to_add_eV": {"r²SCAN+rVV10": -0.1}}, {"quantity": "reverse barrier", "definition": "The energy of saddle 2 less that of the path's end. It's the largest such rise on the way back from the path's end.", "eV": {"r²SCAN+rVV10": 1.87, "HSE06-D3(BJ)": 1.93, "rev-vdW-DF2": 1.93, "RPBE": 2.22, "ωB97M-V": 1.94}, "agreement": "The slab's 4 methods with dispersion span 0.07 eV, or 4% of r²SCAN+rVV10's value.", "zero_point_term_to_add_eV": {"r²SCAN+rVV10": -0.14}}, {"quantity": "reaction energy", "definition": "The energy of the products apart less that of the surface before the step. It's negative where the step releases energy. The surface after was relaxed from this path's end, and may not be in its lowest form.", "eV": {"r²SCAN+rVV10": -0.49, "HSE06-D3(BJ)": -0.5, "rev-vdW-DF2": -0.66, "RPBE": -1.56, "ωB97M-V": -0.36}, "agreement": "The slab's 4 methods with dispersion agree on the sign, and span 0.30 eV, or 61% of r²SCAN+rVV10's value. RPBE, without dispersion, has the same sign as r²SCAN+rVV10.", "zero_point_term_to_add_eV": {"r²SCAN+rVV10": 0.01}}, {"quantity": "reaction energy before anything leaves", "definition": "The energy of the path's end less that of the surface before the step.", "eV": {"r²SCAN+rVV10": -0.78, "HSE06-D3(BJ)": -0.83, "rev-vdW-DF2": -0.88, "RPBE": -1.37, "ωB97M-V": -0.66}, "agreement": "The slab's 4 methods with dispersion agree on the sign, and span 0.22 eV, or 28% of r²SCAN+rVV10's value. RPBE, without dispersion, has the same sign as r²SCAN+rVV10.", "zero_point_term_to_add_eV": {"r²SCAN+rVV10": 0.04}}, {"quantity": "desorption energy of what leaves", "definition": "The energy of the products apart less that of the path's end. It includes the surface's relaxation afterwards, and no barrier to it was searched for.", "eV": {"r²SCAN+rVV10": 0.28, "HSE06-D3(BJ)": 0.33, "rev-vdW-DF2": 0.22, "RPBE": -0.19, "ωB97M-V": 0.29}, "agreement": "The slab's 4 methods with dispersion agree on the sign, and span 0.11 eV, or 39% of r²SCAN+rVV10's value. RPBE, without dispersion, has the opposite sign to r²SCAN+rVV10.", "zero_point_term_to_add_eV": {"r²SCAN+rVV10": -0.02}}], "rate_constants": {"about": "log₁₀ of rates in s⁻¹ over one saddle at one site, by harmonic transition-state theory. Each takes its method's energies, and r²SCAN+rVV10's quantum vibrations of the atoms that the zero-point terms cover, with those under 50 cm⁻¹ raised to that. The spread is that of the methods with dispersion. It isn't the whole error, since tunnelling, other paths, anharmonic motion and the other atoms' entropy are left out. None is given where a barrier is too low for the theory, or from a molecule that the method binds by under 3kT. They haven't been checked against measurements, and aren't rates of growth or etching.", "tables": [{"of": "From the surface before the step over saddle 2.", "rates": [{"celsius": 100, "log10_per_second": {"r²SCAN+rVV10": -0.6, "HSE06-D3(BJ)": -0.7, "rev-vdW-DF2": 0.1, "RPBE": 2.7, "ωB97M-V": -3.2}, "spread_in_decades": 3.3}, {"celsius": 200, "log10_per_second": {"r²SCAN+rVV10": 2.3, "HSE06-D3(BJ)": 2.2, "rev-vdW-DF2": 2.8, "RPBE": 4.9, "ωB97M-V": 0.2}, "spread_in_decades": 2.6}, {"celsius": 300, "log10_per_second": {"r²SCAN+rVV10": 4.1, "HSE06-D3(BJ)": 4.1, "rev-vdW-DF2": 4.6, "RPBE": 6.3, "ωB97M-V": 2.5}, "spread_in_decades": 2.1}, {"celsius": 400, "log10_per_second": {"r²SCAN+rVV10": 5.4, "HSE06-D3(BJ)": 5.4, "rev-vdW-DF2": 5.8, "RPBE": 7.3, "ωB97M-V": 4.0}, "spread_in_decades": 1.8}]}, {"of": "Backwards from the path's end over saddle 2. The molecule can desorb instead, so this doesn't rank gases by how readily they react.", "rates": [{"celsius": 100, "log10_per_second": {"r²SCAN+rVV10": -11.7, "HSE06-D3(BJ)": -12.5, "rev-vdW-DF2": -12.5, "RPBE": null, "ωB97M-V": -12.7}, "spread_in_decades": 1.0}, {"celsius": 200, "log10_per_second": {"r²SCAN+rVV10": -6.8, "HSE06-D3(BJ)": -7.4, "rev-vdW-DF2": -7.4, "RPBE": null, "ωB97M-V": -7.5}, "spread_in_decades": 0.7}, {"celsius": 300, "log10_per_second": {"r²SCAN+rVV10": -3.5, "HSE06-D3(BJ)": -4.0, "rev-vdW-DF2": -4.0, "RPBE": null, "ωB97M-V": -4.2}, "spread_in_decades": 0.7}, {"celsius": 400, "log10_per_second": {"r²SCAN+rVV10": -1.3, "HSE06-D3(BJ)": -1.7, "rev-vdW-DF2": -1.7, "RPBE": null, "ωB97M-V": -1.8}, "spread_in_decades": 0.5}]}]}, "notes": ["A separate search over sites and conformers found no product of this equation alone that lies more than 0.05 eV below this path's."], "states": {"about": "All of these are r²SCAN+rVV10's, unless a key names another method. An atom's number is its place in the cell, and a bonded neighbour is any atom within about 1.3 times the sum of the covalent radii, which at a saddle can be a mere contact. Energies count from the surface before the step, with any arriving gas far away. An imaginary wavenumber is from DFT's curvature along a direction that the optimiser's model gave, so its size is a lower limit. Stiff vibrations are the harmonic ones above 1300 cm⁻¹, of the atoms around the reacting bonds alone. A slab's gap and edges are those of the whole thin slab at its k-points, surface states and underside included, so they aren't the material's own. Where a molecule has no bound empty level, its LUMO is a state of its box. The dipole is the whole cell's, and is positive where its positive end is on top.", "in_order": [{"state": "the surface before the step", "is": "a minimum", "energy_eV": 0.0, "lengths_Å": {"H103–C110": 2.23, "Al108–O100": 3.38, "O100–H103": 0.96, "Al108–C110": 2.0}, "bonded_neighbours_Å": {"O100": "H103 0.96, La79 2.36, La77 2.68, La74 2.69", "H103": "O100 0.96", "Al108": "O86 1.77, O93 1.82, C110 2.00, C117 2.01", "C110": "H115 1.10, H114 1.10, C109 1.54, Al108 2.00"}, "bader_charges_e": {"O100": -1.33, "H103": 0.57, "Al108": 2.46, "C110": -0.64}, "gap_eV": {"r²SCAN+rVV10": 4.0, "HSE06-D3(BJ)": 4.66}, "band_edges_from_the_vacuum_eV": {"r²SCAN+rVV10": {"highest_filled": -5.14, "lowest_empty": -1.13}, "HSE06-D3(BJ)": {"highest_filled": -5.74, "lowest_empty": -1.08}}, "dipole_e_Å": 0.34}, {"state": "the path's start", "is": "a minimum", "energy_eV": 0.04, "lengths_Å": {"H103–C110": 2.23, "Al108–O100": 3.4, "O100–H103": 0.96, "Al108–C110": 2.0}, "other_bonds_since_the_reactants": "La75–O101 formed, and La81–O102 parted"}, {"state": "saddle 1", "is": "a saddle", "energy_eV": 0.8, "lengths_Å": {"H103–C110": 2.32, "Al108–O100": 2.27, "O100–H103": 0.96, "Al108–C110": 2.04}, "angles_deg": {"O100–H103–C110": 113, "Al108–C110–H103": 70, "H103–O100–Al108": 94, "C110–Al108–O100": 82}, "imaginary_wavenumber_per_cm": 82, "bonded_neighbours_Å": {"O100": "H103 0.96, Al108 2.27, La79 2.56, La74 2.69, La77 2.95", "H103": "O100 0.96", "Al108": "O86 1.84, O93 1.91, O100 2.27, C117 2.02, C110 2.04", "C110": "H114 1.10, H115 1.10, C109 1.54, Al108 2.04"}, "bader_charges_e": {"O100": -1.36, "H103": 0.55, "Al108": 2.47, "C110": -0.56}, "gap_eV": {"r²SCAN+rVV10": 3.17, "HSE06-D3(BJ)": 3.79}, "dipole_e_Å": 0.19, "other_bonds_since_the_reactants": "La81–O102 parted"}, {"state": "intermediate 1", "is": "a minimum", "energy_eV": 0.78, "lengths_Å": {"H103–C110": 2.36, "Al108–O100": 2.02, "O100–H103": 0.97, "Al108–C110": 2.06}}, {"state": "saddle 2", "is": "a saddle", "energy_eV": 1.09, "lengths_Å": {"H103–C110": 1.56, "Al108–O100": 1.92, "O100–H103": 1.11, "Al108–C110": 2.3}, "angles_deg": {"O100–H103–C110": 161, "Al108–C110–H103": 53, "H103–O100–Al108": 70, "C110–Al108–O100": 76}, "imaginary_wavenumber_per_cm": 646, "bonded_neighbours_Å": {"O100": "H103 1.11, Al108 1.92, La79 2.48, La74 2.78, La77 2.83", "H103": "O100 1.11, Al108 1.86", "Al108": "O86 1.83, O93 1.84, O100 1.92, H103 1.86, C117 2.00, C110 2.30", "C110": "H114 1.10, H115 1.10, C109 1.53, Al108 2.30"}, "bader_charges_e": {"O100": -1.46, "H103": 0.49, "Al108": 2.5, "C110": -0.47}, "gap_eV": {"r²SCAN+rVV10": 3.26, "HSE06-D3(BJ)": 3.84}, "dipole_e_Å": 0.25, "other_bonds_since_the_reactants": "La78–O93 parted"}, {"state": "the path's end", "is": "a minimum", "energy_eV": -0.78, "lengths_Å": {"H103–C110": 1.09, "Al108–O100": 1.77, "O100–H103": 3.03, "Al108–C110": 3.71}, "bonded_neighbours_Å": {"O100": "Al108 1.77, La79 2.34, La77 2.63, La74 2.88", "H103": "C110 1.09", "Al108": "O100 1.77, O86 1.79, O93 1.81, C117 1.97", "C110": "H114 1.09, H103 1.09, H115 1.09, C109 1.52"}, "bader_charges_e": {"O100": -1.54, "H103": -0.01, "Al108": 2.5, "C110": 0.04}, "gap_eV": {"r²SCAN+rVV10": 4.0, "HSE06-D3(BJ)": 4.7}, "dipole_e_Å": 0.3, "other_bonds_since_the_reactants": "La74–O88 and La78–O93 parted"}, {"state": "the surface after the step", "is": "a minimum", "lengths_Å": {"Al108–O100": 1.77}, "stiff_vibrations_per_cm": [1436, 2917, 2978, 3024, 3514], "bonded_neighbours_Å": {"O100": "Al108 1.77, La79 2.33, La77 2.62, La74 2.93", "Al108": "O100 1.77, O86 1.79, O93 1.81, C117 1.97"}, "bader_charges_e": {"O100": -1.54, "Al108": 2.5}, "gap_eV": {"r²SCAN+rVV10": 4.0, "HSE06-D3(BJ)": 4.69}, "band_edges_from_the_vacuum_eV": {"r²SCAN+rVV10": {"highest_filled": -5.2, "lowest_empty": -1.2}, "HSE06-D3(BJ)": {"highest_filled": -5.83, "lowest_empty": -1.14}}, "dipole_e_Å": 0.27, "other_bonds_since_the_reactants": "La74–O88 and La78–O93 parted"}, {"state": "the leaving gas", "is": "a molecule of C₂H₆", "lengths_Å": {"H103–C110": 1.09}, "bonded_neighbours_Å": {"H103": "C110 1.09", "C110": "H114 1.09, H115 1.09, H103 1.09, C109 1.52"}, "bader_charges_e": {"H103": -0.02, "C110": 0.06}, "homo_lumo_gap_eV": {"r²SCAN+rVV10": 8.37, "HSE06-D3(BJ)": 8.77}}]}, "structures": {"about": "Positions in Å of the reacting groups and the atoms that hold them, with the vacuum along +z. The slab is periodic in its plane, so two bonded atoms may be printed a cell apart. The minima and saddles are r²SCAN+rVV10's.", "the path's start": "La74 2.04 7.97 15.77; La77 5.80 7.83 15.80; La79 3.74 4.72 15.76; O86 3.90 9.35 16.90; O93 1.33 9.68 17.74; O100 3.92 6.57 17.18; H103 3.81 6.97 18.05; Al108 3.04 9.61 18.43; C109 4.37 7.79 20.41; C110 3.01 8.13 19.78; H111 4.31 7.04 21.20; H112 5.09 7.41 19.67; H113 4.83 8.68 20.85; H114 2.35 8.51 20.57; H115 2.52 7.20 19.45; C117 3.67 11.27 19.36", "saddle 1": "La74 1.98 7.99 15.69; La77 5.85 7.83 15.76; La79 3.70 4.80 15.83; O86 4.02 9.19 16.68; O93 1.70 9.53 17.72; O100 3.65 6.80 17.43; H103 3.34 6.32 18.21; Al108 3.37 8.84 18.36; C109 3.50 6.98 20.77; C110 2.52 7.74 19.86; H111 3.01 6.44 21.59; H112 4.09 6.24 20.22; H113 4.22 7.67 21.22; H114 1.96 8.45 20.48; H115 1.76 7.03 19.49; C117 4.63 9.99 19.44", "saddle 2": "La74 2.00 8.03 15.73; La77 5.88 7.82 15.71; La79 3.71 4.82 15.88; O86 4.10 9.24 16.66; O93 1.98 9.07 18.08; O100 3.85 6.78 17.39; H103 3.48 6.64 18.43; Al108 3.71 8.48 18.28; C109 4.07 6.17 20.67; C110 3.03 6.97 19.88; H111 3.72 5.81 21.65; H112 4.40 5.28 20.11; H113 4.97 6.77 20.85; H114 2.71 7.83 20.48; H115 2.11 6.36 19.77; C117 5.05 9.38 19.45", "the path's end": "La74 2.14 8.07 15.50; La77 5.87 7.80 15.77; La79 3.71 4.80 16.03; O86 4.06 9.33 16.77; O93 1.79 8.47 17.94; O100 3.98 6.75 17.28; H103 1.84 5.73 19.17; Al108 3.58 8.25 18.12; C109 3.57 4.99 20.26; C110 2.14 5.53 20.20; H111 3.89 4.83 21.29; H112 3.66 4.03 19.74; H113 4.27 5.68 19.78; H114 2.06 6.47 20.74; H115 1.42 4.83 20.63; C117 4.36 8.79 19.85"}, "notes_on_the_results": {"doubts": ["By the path's start, La75–O101 formed too. The equation doesn't show that, and the energies include it.", "The step draws O93 and O100, which are to hold Al108, from 4.0 to 2.9 Å apart. Its energies include any strain of that, and may be far lower at a closer pair."]}, "run_times": ["search for the lowest product with the learned potential PET-MAD and D3(BJ), 2 runs (122 to 130 atoms): 393 to 506 s each on 16 vCPUs (AMD EPYC).", "first guesses at the step's saddles with the learned potential PET-MAD and D3(BJ), 2 runs (122 to 130 atoms): 523 to 650 s each on 16 vCPUs (AMD EPYC, Intel Xeon).", "relaxations with a learned potential, and not DFT, 2 runs (114 to 122 atoms): 8 to 44 s each on one shared H100.", "checks of the proposed structures with the learned potential PET-MAD and D3(BJ), 3 runs (122 to 130 atoms): 55 to 167 s each on 8 vCPUs (AMD EPYC).", "r²SCAN+rVV10 relaxation in our DFT code, with the learned potential PET-MAD choosing the steps, 11 runs (108 to 122 atoms): 51 to 484 s each on 16 vCPUs (AMD EPYC, Intel Xeon).", "r²SCAN+rVV10 single point in our DFT code, with a search for lower electronic states, 17 runs (108 to 122 atoms): 79 to 476 s each on 16 vCPUs (AMD EPYC, AMD EPYC 9755, Intel Xeon, Intel Xeon 6975P-C).", "r²SCAN+rVV10 relaxation of a molecule in our DFT code, with the learned potential PET-MAD choosing the steps, 3 runs (8 to 22 atoms): 18 to 64 s each on 8 vCPUs (AMD EPYC).", "r²SCAN+rVV10 single point of a molecule in our DFT code, with a search for lower electronic states, 3 runs (8 to 22 atoms): 26 to 59 s each on 8 vCPUs (AMD EPYC, Intel Xeon).", "search for the step's paths with the learned potential PET-MAD and D3(BJ) (122 atoms): 5,909 s on 16 vCPUs (Intel Xeon).", "searches for saddles and their ends with a learned potential, and not DFT, 3 runs (122 atoms): 34 to 318 s each on one shared H100.", "turning groups about their bonds, with no energies: 4 s on 4 vCPUs (AMD EPYC).", "r²SCAN+rVV10 search for saddles and their ends in our DFT code, with the learned potential PET-MAD choosing the steps (122 atoms): 4,112 s on 16 vCPUs (AMD EPYC).", "rev-vdW-DF2 single point of a molecule in our DFT code, with a search for lower electronic states (8 atoms): 22 s on 8 vCPUs (Intel Xeon).", "RPBE single point of a molecule in our DFT code, with a search for lower electronic states (8 atoms): 13 s on 8 vCPUs (AMD EPYC).", "HSE06-D3(BJ) single point of a molecule in our DFT code, with a search for lower electronic states (8 atoms): 21 s on 8 vCPUs (AMD EPYC).", "ωB97M-V single point of a molecule in our DFT code, with a search for lower electronic states (8 atoms): 64 s on 8 vCPUs (AMD EPYC).", "rev-vdW-DF2 single point in our DFT code, with a search for lower electronic states (122 atoms): 95 s on 16 vCPUs (AMD EPYC 9755).", "RPBE single point in our DFT code, with a search for lower electronic states (122 atoms): 79 s on 16 vCPUs (AMD EPYC 9755).", "HSE06-D3(BJ) single point in our DFT code, with a search for lower electronic states (122 atoms): 27 s on one H100.", "ωB97M-V single point in our DFT code, with a search for lower electronic states (122 atoms): 43 s on one H100.", "rev-vdW-DF2 single points on 4 structures in our DFT code, with a search for lower electronic states (122 atoms): 343 s on 16 vCPUs (Intel Xeon 6975P-C).", "RPBE single points on 4 structures in our DFT code, with a search for lower electronic states (122 atoms): 265 s on 16 vCPUs (AMD EPYC 9755).", "HSE06-D3(BJ) single points on 4 structures in our DFT code, with a search for lower electronic states (122 atoms): 83 s on one H100.", "ωB97M-V single points on 4 structures in our DFT code, with a search for lower electronic states (122 atoms): 161 s on one H100.", "r²SCAN+rVV10 force constants by finite differences in our DFT code, 5 runs (114 to 122 atoms): 1,483 to 2,498 s each on 16 vCPUs (AMD EPYC 9755, Intel Xeon 6975P-C, Intel Xeon Platinum 8488C).", "r²SCAN+rVV10 force constants by finite differences in our DFT code (8 atoms): 139 s on 8 vCPUs (AMD EPYC)."]}